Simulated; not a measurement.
{"formula": "Fe3Pd12Ga", "space_group": "P4/mmm", "property": "Bader charges", "method": {"name": "r²SCAN, with Bader's analysis of the density", "program": "our DFT code", "known_error": "In our tests on over 100 crystals, our DFT code's and VASP's mean charges of an element differed by 0.01 e in the median, and by about 0.3 e at most, in perchlorates, where our DFT code's match a calculation with all the electrons."}, "notes": ["A Bader charge is not an oxidation state: in a salt it's usually smaller, and in an alloy it also counts how the atoms share the space.", "Our own script averages the atoms' charges, and gives any maximum of the density on a bond between two like atoms of a non-metal or metalloid to those atoms.", "Electrons between the atoms, as in an electride, count as an atom's unless the density has a maximum there.", "The remaining notes are on the crystal's structure and ground state.", "r²SCAN puts the magnetic metals Cr, Fe and Co too low in energy beside many of their compounds, so one that has been made can seem unstable, most of all where that element is among its competing phases.", "r²SCAN can give a metal moments that are too large, or that the real one lacks, and can choose the wrong order."], "caution": "The crystal's structure or ground state is in some doubt; see the notes after the results.", "structure": {"cell": {"a": 3.87, "c": 15.436}, "sites": [["Fe", "1a", 0, 0, 0], ["Fe", "2g", 0, 0, 0.2511], ["Pd", "1c", 0.5, 0.5, 0], ["Pd", "1d", 0.5, 0.5, 0.5], ["Pd", "2h", 0.5, 0.5, 0.2483], ["Pd", "4i", 0, 0.5, 0.1241], ["Pd", "4i", 0, 0.5, 0.3729], ["Ga", "1b", 0, 0, 0.5]], "relaxed_in": "r²SCAN", "starting_structure": "a calculated one from the Alexandria database"}, "values": {"mean_charges_e": {"Fe": 0.85, "Pd": -0.27, "Ga": 0.67}, "mean_basin_volumes_Å3": {"Fe": 10.8, "Pd": 15.6, "Ga": 12.0}}, "ground_state": {"method": "r²SCAN", "program": "our DFT code", "energy_above_hull_meV_per_atom": 18, "magnetic_order": "ferromagnetic", "kind_of_order_is_decided_in_this_method": false}, "notes_on_the_results": {"notes": ["The remaining notes are on the crystal's structure and ground state.", "The magnetic order is undecided, since the lowest states are too close to rank with confidence."]}, "run_times": {"this_property": ["Our DFT code, r²SCAN single point with Bader charges (16 atoms, 1,152 k-points, spin-polarised): 4.3 min on 16 vCPUs (Intel Xeon)."]}}